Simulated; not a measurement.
{"formula": "Na2NiRh2Se6", "space_group": "C2/m", "property": "orbital make-up of the electronic states", "method": {"name": "r²SCAN, with Löwdin's projections of the states", "program": "our DFT code", "known_error": "In our tests on 61 crystals, our DFT code and VASP agreed within 0.05 eV on a centre and 1 point on a share nine times in ten, but another choice of orbitals often changes a share by 10 to 60% of itself, and typically moves a centre by 0.1 eV, or by 0.3 for an early metal's d and 0.7 for a metal's p."}, "notes": ["Our DFT code projects the states on free atoms' orbitals, made orthogonal by Löwdin's method, and our own script averages over energy, so counts and shares are approximate.", "A shell's centre is the mean energy of the middle 80% of its filled states, over all its element's atoms, and its marks are the means around their 10% and 90% points. Its count includes its share of the bonds, so a formally empty shell has one too.", "Energies are from the valence-band top, and states are counted down to −12 eV, or −17 for Se 4p. A shell may have gaps between its marks, so its centre is a mean and needn't be a level. Weight in a distant band can pull a mark far out, and the centre too.", "The shares of the highest filled and the lowest empty state are means over any states that are degenerate with them. Those within 0.3 eV can differ, since a flatter band nearby can outweigh that state.", "The rest of the states lies in shells that aren't named, such as most elements' outer s, or in no orbital, as between the atoms. Most metals' empty p shells aren't projected on, so their neighbours' counts and shares take in part of that weight.", "These states are calculated without spin–orbit coupling, which would split Se 4p."], "caution": "The crystal's structure or ground state is in some doubt; see the notes after the results.", "structure": {"cell": {"a": 6.38, "b": 11.047, "c": 7.084, "beta": 107.7}, "sites": [["Na", "4g", 0, 0.167, 0], ["Ni", "2c", 0, 0, 0.5], ["Rh", "4h", 0, 0.3322, 0.5], ["Se", "4i", 0.2599, 0, 0.3125], ["Se", "8j", 0.225, 0.1619, 0.6859]], "relaxed_in": "r²SCAN", "starting_structure": "a calculated one from the Alexandria database"}, "values": {"filled_shells": {"Ni 3d": {"electrons_per_atom": 8.5, "centre_eV": -2.48, "lower_mark_eV": -4.0, "upper_mark_eV": -1.4}, "Rh 4d": {"electrons_per_atom": 7.9, "centre_eV": -2.25, "lower_mark_eV": -4.6, "upper_mark_eV": -0.5}, "Se 4p": {"electrons_per_atom": 4.5, "centre_eV": -2.96, "lower_mark_eV": -5.0, "upper_mark_eV": -0.5}}, "shares_within_0.3_eV_of_the_valence_band_top_percent": {"Se 4p": 69, "Rh 4d": 26, "Ni 3d": 2, "the rest": 2}, "shares_within_0.3_eV_of_the_conduction_band_bottom_percent": {"Se 4p": 50, "Ni 3d": 30, "Rh 4d": 9, "the rest": 11}, "shares_of_the_highest_filled_state_percent": {"Se 4p": 93, "Rh 4d": 5, "the rest": 1}, "shares_of_the_lowest_empty_state_percent": {"Se 4p": 38, "Ni 3d": 29, "Rh 4d": 15, "the rest": 19}}, "ground_state": {"method": "r²SCAN", "program": "our DFT code", "energy_above_hull_meV_per_atom": 20, "magnetic_order": "none"}, "notes_on_the_results": {"notes": ["The remaining notes are on the crystal's structure and ground state.", "In r²SCAN, a gap as narrow as this crystal's is often half the real one, or less."]}, "run_times": {"this_property": ["Our DFT code, r²SCAN single point with density of states (11 atoms, 180 k-points, 1,089-point k-mesh for the density of states): 51 s on 16 vCPUs (Intel Xeon)."]}}